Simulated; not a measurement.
{"property": "segregation of a dopant, solute or vacancy to a planar fault", "host": "Zr", "host_structure": "hcp", "fault": "I2 stacking fault on (0 0 0 1)", "guest": "Ga on a site of Zr", "series": ["Guests on sites of Zr at the I2 stacking fault on (0 0 0 1) in hcp Zr"], "definition": "A segregation energy is that of the cell with the guest at a site, less that with it at the reference, 11.6 Å from the fault's middle. A negative one means that the fault binds the guest.", "method": "r²SCAN, with plane waves and PAW, in a fixed periodic cell of 120 sites, in which the faults lie 26 Å apart and the guest 11.2 Å from its images. The learned potential PET-MAD, which knows no charge, relaxed 12 starts, with the guest or its neighbours pushed off each site. r²SCAN relaxed every atom, from each ideal site, keeping each start's symmetry. The plane waves faded out smoothly about a cutoff of 360 eV, with Gaussian smearing of 0.2 eV, and energies are taken to zero width. It was relaxed on 3×3×1 k-points, and its energy is on 6×6×2. The DFT code's search for lower electronic states ran on each final structure, on the coarser mesh, and included magnetic ones. PBEsol and RPBE repeated the main sites as single points on r²SCAN's structures, at 300 and 300 eV. The structures were scaled by 0.986 for PBEsol and 1.007 for RPBE, which brings the pure host to that functional's own volume. There is no spin–orbit coupling, and no vibration or temperature. Neighbours are listed out to 3.89 Å, or to 1.22 times the nearest one's distance if that is more.", "known_errors": "No segregation energy has been checked directly. The changes that they imply in an intrinsic fault's energy missed their check against four measured alloys of Cu and Ag, with 5 to 10% of solute: all fell, as measured, but the median error was 75% (8 mJ/m²), and the three of Cu fell too far. Wider or longer cells, or denser k-meshes, moved the energies of ten substitutional solutes in nonmagnetic elemental metals by 0.005 eV (5%) on average, and at most by 0.02. Larger cells weren't tried in compounds. A search with three times the starts and no symmetry changed one of 13 cases drawn at random, none of them an interstitial, by over 0.01 eV. That was Ni in TiN, by 0.06, which can leave its site in several directions. A metal's expansion is an estimate, corrected by the finer mesh's stress and a guessed stiffness, and can differ by 0.05 Å from its relaxed structure's.", "segregation_energy_on_the_site_nearest_the_fault's_middle_eV": {"r2SCAN": -0.258, "PBEsol": -0.192, "RPBE": -0.213}, "agreement": "The methods agree on the sign. They span 0.066, or 30% of their mean size.", "sites": [{"height_ang": -1.29, "segregation_energy_eV": {"r2SCAN": -0.258, "PBEsol": -0.192, "RPBE": -0.213}, "r2SCAN": {"without_the_guest": {"stacking": "cubic", "neighbours_ang": "6 Zr at 3.195, 6 Zr at 3.245"}, "neighbours_ang": "5 Zr at 3.106, 1 Zr at 3.115, 4 Zr at 3.153, 2 Zr at 3.160", "move_off_the_site_ang": 0.01, "segregation_on_the_coarser_mesh_eV": -0.328}}, {"height_ang": -3.88, "segregation_energy_eV": {"r2SCAN": -0.168, "PBEsol": -0.108, "RPBE": -0.129}, "r2SCAN": {"without_the_guest": {"stacking": "hexagonal", "neighbours_ang": "6 Zr at 3.195, 6 Zr at 3.245"}, "neighbours_ang": "5 Zr at 3.097, 1 Zr at 3.105, 6 Zr at 3.194", "move_off_the_site_ang": 0.01, "segregation_on_the_coarser_mesh_eV": -0.217}}, {"height_ang": -9.04, "segregation_energy_eV": {"r2SCAN": 0.012}, "r2SCAN": {"without_the_guest": {"stacking": "hexagonal", "neighbours_ang": "6 Zr at 3.185, 6 Zr at 3.245"}, "neighbours_ang": "3 Zr at 3.085, 3 Zr at 3.090, 6 Zr at 3.179", "move_off_the_site_ang": 0.01, "segregation_on_the_coarser_mesh_eV": 0.0}}, {"height_ang": -11.62, "role": "the reference", "stands_at_eV": 0.0, "r2SCAN": {"without_the_guest": {"stacking": "hexagonal", "neighbours_ang": "6 Zr at 3.187, 6 Zr at 3.245"}, "neighbours_ang": "6 Zr at 3.093, 6 Zr at 3.177", "move_off_the_site_ang": 0.0}}], "change_in_the_fault's_energy_for_each_percent_of_those_sites_mJ_per_m2": {"about": "It's an estimate for dilute guests spread at random, with no segregation. One part sums the energies on the 4 atomic planes of Zr nearest the fault, and is uncertain by about 0.8, from the reference alone. The other is from the clean fault's energies in the DFT code under biaxial strains of ±2%, as each per cent changes the lattice by −0.152%, taken as alike along all axes.", "r2SCAN": -16.2, "its_parts": {"from_the_sites": -15.0, "from_the_lattice": -1.2}}, "relaxation_volume_at_the_reference_from_the_cell's_pressure_r2SCAN_ang3": -10.7, "clean_fault_r2SCAN": {"energy_mJ_per_m2": 286, "expansion_along_the_normal_ang": 0.04, "volume_for_each_site_ang3": 23.54}, "perfect_crystal_r2SCAN": {"space_group": "P6_3/mmc (194)", "unstrained_cell_to_which_the_indices_refer": {"a_ang": 3.245, "b_ang": 3.245, "c_ang": 5.155, "alpha": 90.0, "beta": 90.0, "gamma": 120.0}, "bulk_modulus_at_fixed_shape_and_sites_GPa": 95}, "structures_r2SCAN": {"about": "The atoms are those nearest the guest, in Å from it, with z along the fault's normal.", "cell_ang": [[9.734, -5.62, 0.0], [0.0, 11.24, 0.0], [-1.622, -0.937, 25.819]], "at_a_height_of_-1.29_ang": ["Ga 0.000 0.000 0.000", "Zr 1.556 -0.902 -2.531", "Zr -0.003 1.799 -2.531", "Zr 0.008 -1.823 2.514", "Zr -1.575 0.918 2.514", "Zr -1.564 -0.903 -2.532", "Zr 1.591 0.919 2.516", "Zr 1.577 2.729 -0.015", "Zr 3.152 0.001 -0.015", "Zr -1.576 -2.733 -0.012", "Zr -3.155 0.001 -0.012", "Zr 1.575 -2.739 -0.014", "Zr -1.584 2.734 -0.014", "Zr -3.275 -1.891 2.600", "Zr 3.291 -1.890 2.597", "Zr 0.009 3.795 2.597", "Zr 3.278 1.893 -2.621", "Zr -0.003 -3.786 -2.623", "Zr -3.280 1.891 -2.623", "Zr 0.001 0.000 -5.136", "Zr -1.608 -0.929 5.147", "Zr 1.624 -0.930 5.146", "Zr 0.006 1.871 5.146", "Zr -1.620 -4.653 2.554", "Zr -4.840 0.923 2.554", "Zr 1.639 -4.654 2.556", "Zr -3.211 3.746 2.556", "Zr 4.837 -0.936 -2.585", "Zr 1.608 4.657 -2.585", "Zr 3.226 -3.727 -2.586"], "at_the_reference": ["Ga 0.000 0.000 0.000", "Zr 1.561 -0.902 -2.511", "Zr -0.001 1.803 -2.511", "Zr 1.561 -0.903 2.512", "Zr -0.002 1.804 2.512", "Zr -1.565 -0.904 2.512", "Zr -1.563 -0.903 -2.512", "Zr 1.620 2.732 -0.001", "Zr 3.176 0.037 -0.001", "Zr -1.556 -2.771 -0.001", "Zr 1.555 -2.772 -0.001", "Zr -3.177 0.038 -0.001", "Zr -1.623 2.732 -0.001", "Zr 3.281 1.894 2.594", "Zr 3.281 1.895 -2.593", "Zr -0.001 -3.789 -2.592", "Zr -3.282 1.894 -2.592", "Zr -0.002 -3.790 2.593", "Zr -3.283 1.893 2.593", "Zr -0.002 -0.001 5.105", "Zr 0.002 0.001 -5.113", "Zr 3.211 -3.726 -2.563", "Zr 4.831 -0.920 -2.562", "Zr -1.621 4.644 -2.563", "Zr 1.619 4.644 -2.562", "Zr 3.210 -3.726 2.564", "Zr -1.622 4.644 2.564", "Zr -4.834 -0.921 2.563", "Zr -3.214 -3.726 2.563", "Zr -0.002 5.591 -0.002"]}, "run_times": ["r²SCAN relaxation of the perfect crystal, in the DFT code (2 atoms): 15 s on 8 vCPUs (AMD EPYC).", "r²SCAN relaxation of a fault, with single points of it and of the perfect crystal, in the DFT code (10 atoms): 122 s on 16 vCPUs (AMD EPYC).", "a search of a guest's sites and forms on the learned potential PET-MAD (120 atoms): 27 s on 16 vCPUs (AMD EPYC).", "r²SCAN runs of the wide cell without a guest, in the DFT code, 2 runs (120 atoms): 129 to 317 s each on 16 vCPUs (AMD EPYC 9755).", "r²SCAN relaxation and single point of a guest at one site, in the DFT code, 4 runs (120 atoms): 1,119 to 1,660 s each on 16 vCPUs (AMD EPYC, Intel Xeon).", "PBEsol search for the perfect crystal's volume, in the DFT code (2 atoms): 27 s on 8 vCPUs (Intel Xeon).", "PBEsol single points on r²SCAN's structures, in the DFT code, 3 runs (120 atoms): 386 to 593 s each on 16 vCPUs (AMD EPYC 9755, Intel Xeon).", "RPBE search for the perfect crystal's volume, in the DFT code (2 atoms): 25 s on 8 vCPUs (Intel Xeon).", "RPBE single points on r²SCAN's structures, in the DFT code, 3 runs (120 atoms): 592 to 690 s each on 16 vCPUs (AMD EPYC 9755)."]}